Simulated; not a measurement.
{"formula": "Mn2Au8Ga", "space_group": "C2/m", "property": "relaxed structure and formation energy", "method": {"name": "r²SCAN", "program": "dft", "known_error": "On magnetic metals in our tests, it missed measured formation enthalpies by 0.08 eV per atom and volumes by 2% on average. Its competing phases and elements may have used any of our builds. Put on one zero, their energies agreed within 0.13 meV per atom in nine of ten, but about one magnetic run in fifty ended in another state."}, "notes": ["A learned potential took the relaxation's first steps, and DFT finished it. No distortion of lower symmetry was looked for, except any that an order of spins or orbitals brings, so the crystal may be unstable against one.", "The values with spin–orbit coupling rest on a further run, with no atom moved and the spins started along c. All the others leave it out.", "The hull is built from a list of measured and predicted phases of these elements, in the same method. Most of those were relaxed by a learned potential and then loosely by DFT, which in a few left the potential's cell as it was.", "In our tests the cohesive energies of 22 transition metals missed by 0.4 eV per atom on average, and a compound carries its elements' errors in proportion.", "The states at the Fermi level are averaged over about 0.1 eV.", "A label such as Au1 counts that element's sites, in the structure's order.", "The formation energy is relative to antiferromagnetic δ-Mn (lower in r²SCAN than its usual form), fcc Au and α-Ga.", "Our list of phases has no other structure of this formula, so none was compared.", "r²SCAN can give a metal moments that are too large, or that the real one lacks, and can choose the wrong order."], "caution": "Some of these results are doubtful; see the notes after them.", "structure": {"cell": {"a": 14.541, "b": 4.15, "c": 6.492, "beta": 107.37}, "sites": [["Mn", "4i", 0.2776, 0, 0.3576], ["Au", "4i", 0.0984, 0, 0.4453], ["Au", "4i", 0.1789, 0, 0.9101], ["Au", "4i", 0.3566, 0, 0.8076], ["Au", "4i", 0.4556, 0, 0.2726], ["Ga", "2a", 0, 0, 0]], "relaxed_in": "r²SCAN", "before_relaxation": {"source": "a calculated one from the Alexandria database", "space_group": "C2/m", "cell": {"a": 14.476, "b": 4.231, "c": 6.61, "beta": 108.58}, "sites": [["Mn", "4i", 0.2794, 0, 0.3551], ["Au", "4i", 0.1, 0, 0.4501], ["Au", "4i", 0.1779, 0, 0.9134], ["Au", "4i", 0.3524, 0, 0.798], ["Au", "4i", 0.4573, 0, 0.2693], ["Ga", "2a", 0, 0, 0]]}}, "values": {"formation_energy_eV_per_atom": -0.172, "energy_above_hull_meV_per_atom": 45, "cohesive_energy_eV_per_atom": 3.51, "band_gap_eV": 0.0, "states_at_fermi_level_per_eV_per_atom": 0.28, "unenhanced_sommerfeld_coefficient_mJ_per_K2_per_mol_of_atoms": 0.67, "density_g_per_cm3": 15.59, "volume_Å3_per_atom": 16.99, "magnetic_order": "antiferromagnetic", "kind_of_order_is_decided_in_this_method": true, "net_moment_μB_per_formula_unit": 0.0, "formation_energy_with_spin_orbit_eV_per_atom": -0.181, "band_gap_with_spin_orbit_eV": 0.0, "states_at_fermi_level_with_spin_orbit_per_eV_per_atom": 0.29, "dimensions_of_bonding": 3, "is_polar": false, "nearest_neighbours_Å": {"Mn–Au": 2.8, "Au–Ga": 2.82}, "neighbours": {"Mn": "10 Au (4 at 2.80, 4 at 2.83 and 2 at 2.90 Å) and 2 Mn at 3.04 Å [cuboctahedron]", "Au1": "3 Mn (2 at 2.80 and 1 at 2.83 Å), 1 Ga at 2.82 Å and 8 Au at 2.84 to 3.15 Å [cuboctahedron]", "Au2": "3 Mn (1 at 2.83 and 2 at 2.90 Å), 1 Ga at 2.83 Å and 8 Au at 2.85 to 2.92 Å [cuboctahedron]", "Au3": "3 Mn (1 at 2.80 and 2 at 2.83 Å), 7 Au at 2.84 to 2.93 Å and 2 Ga at 2.94 Å [cuboctahedron]", "Au4": "1 Mn at 2.80 Å, 9 Au at 2.85 to 3.02 Å and 2 Ga at 2.92 Å [cuboctahedron]", "Ga": "12 Au at 2.82 to 2.94 Å [cuboctahedron]"}, "lowest_mixture_of_other_formulas": [{"formula": "MnAu4", "space_group": "I4/m", "share_of_atoms": 0.568, "formation_energy_eV_per_atom": -0.199, "structure_is_from": "the Materials Project"}, {"formula": "Au3Ga2", "space_group": "Pnma", "share_of_atoms": 0.227, "formation_energy_eV_per_atom": -0.187, "structure_is_from": "Alexandria"}, {"formula": "MnAu2", "space_group": "I4/mmm", "share_of_atoms": 0.204, "formation_energy_eV_per_atom": -0.299, "structure_is_from": "the Materials Project"}], "energy_above_that_mixture_meV_per_atom": 45}, "notes_on_the_results": {"notes": ["Against the structure on which the magnetic orders were first compared, the lowest one's relaxation strains the crystal by up to 1.4% and shifts atoms by up to 0.11 Å."]}, "run_times": {"relaxation_and_ground_state": ["The learned potential PET-OMat, first guess at the structure, which DFT may not use (11 atoms): 9 s on 4 vCPUs (Intel Xeon).", "r²SCAN single point (11 atoms, 60 k-points, spin-polarised): 18 s on 4 vCPUs (AMD EPYC).", "r²SCAN single point, 19 runs (spin-polarised): from 11 s (11 atoms, 240 k-points, light settings) to 97 s (22 atoms, 288 k-points) on 16 vCPUs, summing to 11 min.", "r²SCAN relaxation, 3 runs (spin-polarised): from 27 s (11 atoms, 225 k-points, 6 steps) to 51 s (11 atoms, 576 k-points, 4 steps) on 16 vCPUs (AMD EPYC), summing to 2.0 min.", "r²SCAN single point with band energies (22 atoms, 288 k-points, bands at 180 k-points, spin-polarised): 94 s on 16 vCPUs (AMD EPYC).", "r²SCAN single point with density of states (22 atoms, 60 k-points, 480-point k-mesh for the density of states, spin-polarised): 42 s on 16 vCPUs (AMD EPYC).", "r²SCAN+SOC single point with density of states (22 atoms, 60 k-points, 480-point k-mesh for the density of states): 2.0 min on 16 vCPUs (AMD EPYC).", "Together these used 4.6 vCPU-hours."]}}